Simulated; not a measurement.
{"formula": "AgV2(PO4)(P2O7)", "space_group": "C2/c", "property": "effective masses", "method": {"name": "r²SCAN+U without spin–orbit coupling or phonons, as the bare bands' conductivity masses, averaged over each edge's carriers at 300 K", "program": "The DFT code and BoltzTraP2 26.3.1"}, "notes": ["A carrier's mass is the harmonic mean over directions.", "The distance to the next band is the least at one k-point, among the states within 0.1 eV of the edge.", "A density-of-states mass is that of one band with both spins which would hold as many carriers.", "The moments are held in their order, which a real crystal may have lost at 300 K. Another order, even of nearly the same energy, can halve or double a heavy mass.", "These masses can depend strongly on the U, and with the same U two codes differed by a quarter in one of our tests. Real carriers in such a crystal may hop as small polarons, which are left out.", "Coordinates of k are in the reciprocal axes of the conventional cell.", "The remaining notes are on the crystal's structure and ground state.", "In our tests on oxides, the gap in r²SCAN with a U missed measured ones by 0.5 eV on average, and was about as often too wide as too narrow.", "r²SCAN+U can choose the wrong magnetic order, or give one to a crystal that really has none."], "caution": "Some of these results are doubtful; see the notes after them.", "structure": {"cell": {"a": 11.584, "b": 8.569, "c": 8.765, "beta": 114.35}, "sites": [["Ag", "4c", 0.25, 0.25, 0], ["V", "8f", 0.1249, 0.239, 0.5406], ["P", "4e", 0, 0.9581, 0.25], ["P", "8f", 0.1121, 0.438, 0.215], ["O", "4e", 0, 0.5154, 0.25], ["O", "8f", 0.0552, 0.331, 0.0648], ["O", "8f", 0.0702, 0.0551, 0.4064], ["O", "8f", 0.1004, 0.1477, 0.7283], ["O", "8f", 0.1878, 0.344, 0.3762], ["O", "8f", 0.1875, 0.4276, 0.6927]], "relaxed_in": "r²SCAN+U (U = 1 eV on V)", "starting_structure": "a calculated one from the Materials Project"}, "values": {"electron_mass_mₑ": 6.2, "electron_masses_by_direction_mₑ": {"along c": 4.0, "along b": 4.9, "normal to the bc plane": 30}, "electron_density_of_states_mass_mₑ": 4.1, "effective_density_of_conduction_states_at_300_K_per_cm3": 2.1e+20, "conduction_bottom_at": "zone-boundary point k = (1, 0, 0)", "distance_to_the_next_conduction_band_of_its_spin_eV": 0.0, "distance_to_the_conduction_bottom_of_the_other_spin_eV": 1.23, "hole_mass_mₑ": 6.8, "hole_masses_by_direction_mₑ": {"along [101]": 3.8, "at 16° from [10−1]": 10, "along b": 13}, "hole_density_of_states_mass_mₑ": 3.3, "effective_density_of_valence_states_at_300_K_per_cm3": 1.5e+20, "valence_top_at": "zone-boundary point k = (1, 0, 0)", "distance_to_the_next_valence_band_of_its_spin_eV": 0.04, "distance_to_the_valence_top_of_the_other_spin_eV": 1.03}, "ground_state": {"method": "r²SCAN+U", "program": "dft", "energy_above_hull_meV_per_atom": 7, "magnetic_order": "ferromagnetic"}, "notes_on_the_results": {"notes": ["The gap of these bands, 1.35 eV, is well under HSE06's, 2.89, but HSE06 can overstate the gaps of such compounds, so either may be the nearer.", "The remaining notes are on the crystal's structure and ground state.", "The crystal's relaxation began in space group C2 with 34 atoms in the primitive cell, and ended within 0.03 Å of the higher symmetry of space group C2/c."], "on_the_method": {"known_error": "We have no test on magnets or on bands as narrow as its electrons' and holes', whose masses depend strongly on the functional and the U, and whose real carriers often hop as small polarons."}}, "run_times": {"this_property": ["r²SCAN+U single point with band energies, 5 runs (34 atoms, 144 k-points, spin-polarised): from 54 s (bands at 31 k-points) to 10 min (bands at 320 k-points) on 16 vCPUs, summing to 24 min.", "BoltzTraP2, band interpolation and Boltzmann transport (34 atoms, 11 bands, 307 irreducible k-points): 6 s on 4 vCPUs (AMD EPYC).", "Together these used 6.5 vCPU-hours."]}}